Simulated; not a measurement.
{"formula": "KCdSb", "space_group": "P4/nmm", "property": "point defect", "of": {"defect": "O on Sb's site"}, "method": {"name": "r²SCAN+rVV10 supercell at one k-point, searched from several starting structures in PBEsol, corrected for its size, and set against HSE06's band edges", "program": "VASP 6.6.1, with our DFT code for the band edges and the permittivity, and pydefect 0.10.1 for the correction", "known_error": "Twenty donors' levels were 0.15 eV from measured ones on average, but the seven deeper than 0.1 eV were 0.4 off and the worst 1.4; formation energies were 0.5 eV off for Schottky and Frenkel pairs, nearly all in halides, and a like calculation of neutral oxygen vacancies was 0.8 eV off; those tests had no host whose gap r²SCAN closes."}, "notes": ["O₂ is taken as no richer than at 1000 K and 1 bar, and all else is at 0 K.", "The remaining notes are on the crystal's structure and ground state.", "A real form can lie above another if it is made at high pressure or temperature. DFT can also misrank two forms, as r²SCAN puts rutile above anatase, and hcp Co above bcc."], "caution": "Some of these results are doubtful; see the notes after them.", "structure": {"origin_choice": 2, "cell": {"a": 4.786, "c": 8.218}, "sites": [["K", "2c", 0.25, 0.25, 0.3431], ["Cd", "2a", 0.75, 0.25, 0], ["Sb", "2c", 0.25, 0.25, 0.7877]], "relaxed_in": "r²SCAN+rVV10", "starting_structure": "a calculated one from the Materials Project"}, "values": {"host_band_gap_eV": 0.37, "stable_charges": [1, 0], "transition_levels": [{"charges": "+1/0", "above_valence_band_eV": 0.36, "below_conduction_band_eV": 0.01, "kind": "shallow donor"}], "formation_energy_with_fermi_level_at_valence_band_top_eV": {"+1": 1.51, "0": 1.88, "-1": 2.4}, "formation_energy_with_fermi_level_in_mid_gap_eV": 1.7, "growth_for_these_energies": {"favours_the_defect": "most", "chemical_potentials_from_elements_at_0_K_eV": {"O": -3.19, "Sb": -1.04}, "in_equilibrium_with": ["solid KCd₁₃ from the Materials Project", "solid K₁₁Cd₂Sb₅ from the Materials Project", "solid K₃SbO₃ from the Materials Project"]}}, "ground_state": {"method": "r²SCAN+rVV10", "program": "our DFT code", "energy_above_hull_meV_per_atom": 6, "magnetic_order": "none"}, "notes_on_the_results": {"notes": ["Charges from +1 to −3 were calculated, in a supercell of 48 atoms whose images lie 12.6 Å apart. There, at one mean-value k-point, away from Γ, VASP relaxed 20 defect structures with PBEsol, and then, with r²SCAN+rVV10, the best at each charge that the defect held. A relaxation stops, often at its first step in the second functional, once it is predicted to gain under 4 meV more in the first or 8 meV in the second, and that gain is counted. One that runs out of steps may have up to 50 meV left. The size correction (after Kumagai and Oba) uses a static permittivity of 9.7 to 19.0 by axis, from our DFT code's perturbation theory with r²SCAN. That functional gives this crystal a direct gap of only 0.08 eV, so the permittivity is a rough one, from a coarse k-mesh that avoids the points of high symmetry.", "Aligned by the mean electrostatic potential, HSE06's valence-band top lies 0.12 eV below r²SCAN+rVV10's, and its conduction-band bottom 0.21 eV above r²SCAN+rVV10's, whose gap is 0.04 eV with the supercell's settings. Since its bands meet or nearly do, r²SCAN+rVV10's edges needn't be the same states as HSE06's, so whatever rests on them is rough. Spin–orbit coupling is left out, and may narrow that gap by up to a few tenths of an eV. Unless it is said below, a deep level stays put while those edges move, so its depth changes by that edge's shift.", "The level (+1/0) is shallow: no deeper state of its electron was found by a search that began in PBEsol, and a hydrogen-like model with a calculated band mass of 0.19 free-electron masses binds it by roughly 0.011 eV. No negative state was found to be stable in the gap (though the crossing (+1/−1) lies only 0.07 eV inside the conduction band).", "At a charge of +1, it has 4 Cd at 2.39 Å, where Sb had 4 Cd at 2.96 Å and 5 K at 3.55 to 3.65 Å (of which 5 K are now 3.94 to 4.69 Å away), and lies 1.0 Å off the site.", "At a charge of −1 it or the atoms near it can rearrange, but the best such structure that was found misses being stable by 0.15 eV where it comes nearest: it has 1 Cd at 2.06 Å and 5 K at 2.49 to 3.74 Å, where Sb had 4 Cd at 2.96 Å and 5 K at 3.55 to 3.65 Å (of which 3 Cd are now 4.15 to 4.47 Å away), and lies 1.4 Å off the site, and one Cd atom has moved 2.6 Å towards the defect's site.", "With the Fermi level at the valence-band top, the formation energy is 3.21 eV at a charge of −2 and 4.29 eV at −3. By these runs those charges are never stable, and in a larger cell the defect may not keep them.", "With so narrow a gap in r²SCAN the bands are far from parabolic, so the band mass is rough, and so is a shallow level's depth. Only the nearest neighbours are listed, so longer bonds may be left out.", "The remaining notes are on the crystal's structure and ground state.", "The crystal lies 6 meV per atom above another structure of this formula, one built by analogy with a form of NaCdSb, in space group Pnma.", "In r²SCAN+rVV10, a gap as narrow as this crystal's is often half the real one, or less."]}, "run_times": {"this_property": ["Our DFT code, r²SCAN single point, 2 runs (6 atoms): 9 s (75 k-points) and 17 s (486 k-points) on 4 vCPUs.", "Our DFT code, r²SCAN single point with band energies, 4 runs (6 atoms, 256 k-points): from 11 s (bands at 4 k-points) to 20 s (bands at 126 k-points) on 4 vCPUs (AMD EPYC), summing to 58 s.", "Our DFT code, HSE06 single point with band energies, 6 runs (6 atoms, 72 k-points): from 50 s (bands at 3 k-points) to 77 s (bands at 6 k-points) on 16 vCPUs (AMD EPYC), summing to 6.1 min.", "Our DFT code, r²SCAN single point with band energies (6 atoms, 108 k-points, bands at 4 k-points): 6 s on 4 vCPUs (AMD EPYC).", "Our DFT code, r²SCAN DFPT permittivity and Born charges with their ground state (6 atoms, 75 k-points): 4.0 min on 4 vCPUs (AMD EPYC).", "Our DFT code, r²SCAN DFPT Γ-point phonons with their ground state (6 atoms, 75 k-points): 8.1 min on 4 vCPUs (AMD EPYC).", "pydefect, finite-size charge corrections, 23 runs: 2 s each on 4 vCPUs, summing to 46 s.", "Its runs, timed or not, include those on the perfect crystal, and any on an element, but not those behind its hull of competing phases."]}}